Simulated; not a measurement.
{"series": "On fluorinated α-Al₂O₃(0001), with 10.2 F per nm², one Al atom takes one acac after another", "what_changes": "their number", "about": "These values are gathered from the members' own records, and the series may have further members that aren't given here. A pair of members is compared in the methods that have both. The methods disagree on it if two put it in opposite orders, each by more than any stated margin, and it's otherwise too close to tell if one is within that margin. Signs are counted likewise. A percentage is null where the mean size is within the margin. Agreement between methods doesn't show that they're right.", "quantities": [{"quantity": "the energy to take up the last ligand from its acid, in eV", "methods_and_checks": ["A model of a step in thermal atomic layer etching. Materials and reagents are varied systematically, so this pair needn't be a known or workable etch. Each value is the energy of its equation's right side less the left, so a large positive one is a very unfavourable step. What isn't in square brackets is a gas. Each gas is the one written molecule, though some would condense or form dimers, as those of Al and Ga do strongly. Plane-wave PAW DFT, with no zero-point terms. Learned potentials proposed the structures, r²SCAN+rVV10 converged them, and any other method is a single point on those. RPBE has no dispersion term, so can put a state that dispersion binds, as it does a large adsorbed molecule, far too high. This sort missed our check against the temperatures at which chlorosilanes and TiCl₄ begin to etch fluoride powders, which tests only an order. Over 17 cases, the energy of an atom's whole removal from one flat face in r²SCAN+rVV10 put 28 of 38 like pairs (74%) in the measured order, where the mark was 75% and chance gives 50%. Those cases rest on seven slabs, and no other ligand or sort of surface was tested. With two or more ligands on the atom, one search alone can miss a far lower form. "], "members": [{"member": "1", "note": "[surface] + Hacac → [Al with 1 acac] + HF. It starts from a rebuilt surface, 0.97 eV below the prepared one in r²SCAN+rVV10, in which the Al atom has moved 5.5 Å and has 3 F and 3 O as neighbours. acac is acetylacetonate. Its own record lists a doubt.", "r²SCAN+rVV10": -1.47, "HSE06-D3(BJ)": -1.59, "rev-vdW-DF2": -1.35, "RPBE": -0.76, "ωB97M-V": -1.57}, {"member": "2", "note": "[Al with 1 acac] + Hacac → [Al with 2 acac] + HF. It starts from a rebuilt surface, 0.97 eV below the prepared one in r²SCAN+rVV10, in which the Al atom has moved 5.5 Å and has 3 F and 3 O as neighbours. acac is acetylacetonate. Its own record lists a doubt.", "r²SCAN+rVV10": -0.47, "HSE06-D3(BJ)": -0.54, "rev-vdW-DF2": -0.33, "RPBE": 0.85, "ωB97M-V": -0.63}, {"member": "3", "note": "[Al with 2 acac] + Hacac → [Al with 3 acac] + HF. It starts from a rebuilt surface, 0.97 eV below the prepared one in r²SCAN+rVV10, in which the Al atom has moved 5.5 Å and has 3 F and 3 O as neighbours. With 3 acac, 1 of the surface's own F has gone to a new site, and that state's energy includes this, on which the methods can differ much. acac is acetylacetonate. By a learned potential, the surface with 3 acac on its Al atom and 3 F fewer is metastable by about 0.5 eV. Its own record lists a doubt.", "r²SCAN+rVV10": 0.17, "HSE06-D3(BJ)": 0.16, "rev-vdW-DF2": 0.29, "RPBE": 1.71, "ωB97M-V": -0.07}], "agreement": {"margin": 0.03, "all methods but RPBE": {"on_each_member's_sign": {"agree": 2, "disagree": 1}, "on_each_pair's_order": {"agree": 3, "disagree": 0}}, "all methods": {"on_each_member's_sign": {"agree": 1, "disagree": 2}, "on_each_pair's_order": {"agree": 3, "disagree": 0}}, "HSE06-D3(BJ) against r²SCAN+rVV10": {"on_each_member's_sign": {"agree": 3, "disagree": 0}, "on_each_pair's_order": {"agree": 3, "disagree": 0}, "mean_difference": -0.0667, "mean_absolute_difference_as_percent_of_the_mean_size": 9.5, "mean_absolute_difference_in_changes_between_members_as_percent_of_their_mean_size": 6.7}, "rev-vdW-DF2 against r²SCAN+rVV10": {"on_each_member's_sign": {"agree": 3, "disagree": 0}, "on_each_pair's_order": {"agree": 3, "disagree": 0}, "mean_difference": 0.127, "mean_absolute_difference_as_percent_of_the_mean_size": 18.0, "mean_absolute_difference_in_changes_between_members_as_percent_of_their_mean_size": 1.2}, "ωB97M-V against r²SCAN+rVV10": {"on_each_member's_sign": {"agree": 2, "disagree": 1}, "on_each_pair's_order": {"agree": 3, "disagree": 0}, "mean_difference": -0.167, "mean_absolute_difference_as_percent_of_the_mean_size": 23.7, "mean_absolute_difference_in_changes_between_members_as_percent_of_their_mean_size": 8.5}, "RPBE against r²SCAN+rVV10": {"on_each_member's_sign": {"agree": 2, "disagree": 1}, "on_each_pair's_order": {"agree": 3, "disagree": 0}, "mean_difference": 1.19, "mean_absolute_difference_as_percent_of_the_mean_size": 169.2, "mean_absolute_difference_in_changes_between_members_as_percent_of_their_mean_size": 50.6}}}, {"quantity": "the energy for the atom to leave with its ligands, in eV", "methods_and_checks": ["A model of a step in thermal atomic layer etching. Materials and reagents are varied systematically, so this pair needn't be a known or workable etch. Each value is the energy of its equation's right side less the left, so a large positive one is a very unfavourable step. What isn't in square brackets is a gas. Each gas is the one written molecule, though some would condense or form dimers, as those of Al and Ga do strongly. Plane-wave PAW DFT, with no zero-point terms. Learned potentials proposed the structures, r²SCAN+rVV10 converged them, and any other method is a single point on those. RPBE has no dispersion term, so can put a state that dispersion binds, as it does a large adsorbed molecule, far too high. This sort missed our check against the temperatures at which chlorosilanes and TiCl₄ begin to etch fluoride powders, which tests only an order. Over 17 cases, the energy of an atom's whole removal from one flat face in r²SCAN+rVV10 put 28 of 38 like pairs (74%) in the measured order, where the mark was 75% and chance gives 50%. Those cases rest on seven slabs, and no other ligand or sort of surface was tested. With two or more ligands on the atom, one search alone can miss a far lower form. "], "members": [{"member": "1", "note": "[Al with 1 acac] → [vacancy] + AlF₂(acac). It starts from a rebuilt surface, 0.97 eV below the prepared one in r²SCAN+rVV10, in which the Al atom has moved 5.5 Å and has 3 F and 3 O as neighbours. Its own record lists a doubt.", "r²SCAN+rVV10": 4.73, "HSE06-D3(BJ)": 4.68, "rev-vdW-DF2": 4.2, "RPBE": 2.73, "ωB97M-V": 4.66}, {"member": "2", "note": "[Al with 2 acac] → [vacancy] + AlF(acac)₂. It starts from a rebuilt surface, 0.97 eV below the prepared one in r²SCAN+rVV10, in which the Al atom has moved 5.5 Å and has 3 F and 3 O as neighbours. Its own record lists a doubt.", "r²SCAN+rVV10": 5.28, "HSE06-D3(BJ)": 5.32, "rev-vdW-DF2": 4.7, "RPBE": 2.26, "ωB97M-V": 5.32}, {"member": "3", "note": "[Al with 3 acac] → [vacancy] + Al(acac)₃. It starts from a rebuilt surface, 0.97 eV below the prepared one in r²SCAN+rVV10, in which the Al atom has moved 5.5 Å and has 3 F and 3 O as neighbours. With 3 acac, 1 of the surface's own F has gone to a new site, and that state's energy includes this, on which the methods can differ much. By a learned potential, the surface with 3 acac on its Al atom and 3 F fewer is metastable by about 0.5 eV. Its own record lists a doubt.", "r²SCAN+rVV10": 5.01, "HSE06-D3(BJ)": 5.09, "rev-vdW-DF2": 4.37, "RPBE": 0.85, "ωB97M-V": 5.22}], "agreement": {"margin": 0.03, "all methods but RPBE": {"on_each_member's_sign": {"agree": 3, "disagree": 0}, "on_each_pair's_order": {"agree": 3, "disagree": 0}}, "all methods": {"on_each_member's_sign": {"agree": 3, "disagree": 0}, "on_each_pair's_order": {"agree": 1, "disagree": 2}}, "HSE06-D3(BJ) against r²SCAN+rVV10": {"on_each_member's_sign": {"agree": 3, "disagree": 0}, "on_each_pair's_order": {"agree": 3, "disagree": 0}, "mean_difference": 0.0233, "mean_absolute_difference_as_percent_of_the_mean_size": 1.1, "mean_absolute_difference_in_changes_between_members_as_percent_of_their_mean_size": 23.6}, "rev-vdW-DF2 against r²SCAN+rVV10": {"on_each_member's_sign": {"agree": 3, "disagree": 0}, "on_each_pair's_order": {"agree": 3, "disagree": 0}, "mean_difference": -0.583, "mean_absolute_difference_as_percent_of_the_mean_size": 11.7, "mean_absolute_difference_in_changes_between_members_as_percent_of_their_mean_size": 20.0}, "ωB97M-V against r²SCAN+rVV10": {"on_each_member's_sign": {"agree": 3, "disagree": 0}, "on_each_pair's_order": {"agree": 3, "disagree": 0}, "mean_difference": 0.06, "mean_absolute_difference_as_percent_of_the_mean_size": 2.1, "mean_absolute_difference_in_changes_between_members_as_percent_of_their_mean_size": 50.9}, "RPBE against r²SCAN+rVV10": {"on_each_member's_sign": {"agree": 3, "disagree": 0}, "on_each_pair's_order": {"agree": 1, "disagree": 2}, "mean_difference": -3.06, "mean_absolute_difference_as_percent_of_the_mean_size": 61.1, "mean_absolute_difference_in_changes_between_members_as_percent_of_their_mean_size": 392.7}}}, {"quantity": "the energy of the whole removal from this site, in eV", "methods_and_checks": ["A model of a step in thermal atomic layer etching. Materials and reagents are varied systematically, so this pair needn't be a known or workable etch. Each value is the energy of its equation's right side less the left, so a large positive one is a very unfavourable step. What isn't in square brackets is a gas. Each gas is the one written molecule, though some would condense or form dimers, as those of Al and Ga do strongly. Plane-wave PAW DFT, with no zero-point terms. Learned potentials proposed the structures, r²SCAN+rVV10 converged them, and any other method is a single point on those. RPBE has no dispersion term, so can put a state that dispersion binds, as it does a large adsorbed molecule, far too high. This sort missed our check against the temperatures at which chlorosilanes and TiCl₄ begin to etch fluoride powders, which tests only an order. Over 17 cases, the energy of an atom's whole removal from one flat face in r²SCAN+rVV10 put 28 of 38 like pairs (74%) in the measured order, where the mark was 75% and chance gives 50%. Those cases rest on seven slabs, and no other ligand or sort of surface was tested. With two or more ligands on the atom, one search alone can miss a far lower form. "], "members": [{"member": "1", "note": "[surface] + Hacac → [vacancy] + AlF₂(acac) + HF. It starts from a rebuilt surface, 0.97 eV below the prepared one in r²SCAN+rVV10, in which the Al atom has moved 5.5 Å and has 3 F and 3 O as neighbours. Its own record lists a doubt.", "r²SCAN+rVV10": 3.26, "HSE06-D3(BJ)": 3.09, "rev-vdW-DF2": 2.85, "RPBE": 1.97, "ωB97M-V": 3.09}, {"member": "2", "note": "[surface] + 2 Hacac → [vacancy] + AlF(acac)₂ + 2 HF. It starts from a rebuilt surface, 0.97 eV below the prepared one in r²SCAN+rVV10, in which the Al atom has moved 5.5 Å and has 3 F and 3 O as neighbours. Its own record lists a doubt.", "r²SCAN+rVV10": 3.35, "HSE06-D3(BJ)": 3.19, "rev-vdW-DF2": 3.02, "RPBE": 2.35, "ωB97M-V": 3.12}, {"member": "3", "note": "[surface] + 3 Hacac → [vacancy] + Al(acac)₃ + 3 HF. It starts from a rebuilt surface, 0.97 eV below the prepared one in r²SCAN+rVV10, in which the Al atom has moved 5.5 Å and has 3 F and 3 O as neighbours. Its own record lists a doubt.", "r²SCAN+rVV10": 3.24, "HSE06-D3(BJ)": 3.12, "rev-vdW-DF2": 2.99, "RPBE": 2.65, "ωB97M-V": 2.96}], "agreement": {"margin": 0.03, "all methods but RPBE": {"on_each_member's_sign": {"agree": 3, "disagree": 0}, "on_each_pair's_order": {"agree": 0, "disagree": 1, "too_close_to_tell": 2}}, "all methods": {"on_each_member's_sign": {"agree": 3, "disagree": 0}, "on_each_pair's_order": {"agree": 0, "disagree": 2, "too_close_to_tell": 1}}, "HSE06-D3(BJ) against r²SCAN+rVV10": {"on_each_member's_sign": {"agree": 3, "disagree": 0}, "on_each_pair's_order": {"agree": 2, "disagree": 0, "too_close_to_tell": 1}, "mean_difference": -0.15, "mean_absolute_difference_as_percent_of_the_mean_size": 4.6, "mean_absolute_difference_in_changes_between_members_as_percent_of_their_mean_size": 45.5}, "rev-vdW-DF2 against r²SCAN+rVV10": {"on_each_member's_sign": {"agree": 3, "disagree": 0}, "on_each_pair's_order": {"agree": 1, "disagree": 0, "too_close_to_tell": 2}, "mean_difference": -0.33, "mean_absolute_difference_as_percent_of_the_mean_size": 10.1, "mean_absolute_difference_in_changes_between_members_as_percent_of_their_mean_size": 145.5}, "ωB97M-V against r²SCAN+rVV10": {"on_each_member's_sign": {"agree": 3, "disagree": 0}, "on_each_pair's_order": {"agree": 1, "disagree": 0, "too_close_to_tell": 2}, "mean_difference": -0.227, "mean_absolute_difference_as_percent_of_the_mean_size": 6.9, "mean_absolute_difference_in_changes_between_members_as_percent_of_their_mean_size": 100.0}, "RPBE against r²SCAN+rVV10": {"on_each_member's_sign": {"agree": 3, "disagree": 0}, "on_each_pair's_order": {"agree": 1, "disagree": 1, "too_close_to_tell": 1}, "mean_difference": -0.96, "mean_absolute_difference_as_percent_of_the_mean_size": 29.2, "mean_absolute_difference_in_changes_between_members_as_percent_of_their_mean_size": 636.4}}}, {"quantity": "the energy to take up the last ligand from another reagent, in eV", "methods_and_checks": ["A model of a step in thermal atomic layer etching. Materials and reagents are varied systematically, so this pair needn't be a known or workable etch. Each value is the energy of its equation's right side less the left, so a large positive one is a very unfavourable step. What isn't in square brackets is a gas. Each gas is the one written molecule, though some would condense or form dimers, as those of Al and Ga do strongly. Plane-wave PAW DFT, with no zero-point terms. Learned potentials proposed the structures, r²SCAN+rVV10 converged them, and any other method is a single point on those. RPBE has no dispersion term, so can put a state that dispersion binds, as it does a large adsorbed molecule, far too high. This sort missed our check against the temperatures at which chlorosilanes and TiCl₄ begin to etch fluoride powders, which tests only an order. Over 17 cases, the energy of an atom's whole removal from one flat face in r²SCAN+rVV10 put 28 of 38 like pairs (74%) in the measured order, where the mark was 75% and chance gives 50%. Those cases rest on seven slabs, and no other ligand or sort of surface was tested. With two or more ligands on the atom, one search alone can miss a far lower form. "], "members": [{"member": "1", "note": "[surface] + Sn(acac)₂ → [Al with 1 acac] + SnF(acac). It starts from a rebuilt surface, 0.97 eV below the prepared one in r²SCAN+rVV10, in which the Al atom has moved 5.5 Å and has 3 F and 3 O as neighbours. Its own record lists a doubt.", "r²SCAN+rVV10": -1.7, "HSE06-D3(BJ)": -1.82, "rev-vdW-DF2": -1.61, "RPBE": -1.32, "ωB97M-V": -1.71}, {"member": "2", "note": "[Al with 1 acac] + Sn(acac)₂ → [Al with 2 acac] + SnF(acac). It starts from a rebuilt surface, 0.97 eV below the prepared one in r²SCAN+rVV10, in which the Al atom has moved 5.5 Å and has 3 F and 3 O as neighbours. Its own record lists a doubt.", "r²SCAN+rVV10": -0.7, "HSE06-D3(BJ)": -0.77, "rev-vdW-DF2": -0.59, "RPBE": 0.28, "ωB97M-V": -0.77}, {"member": "3", "note": "[Al with 2 acac] + Sn(acac)₂ → [Al with 3 acac] + SnF(acac). It starts from a rebuilt surface, 0.97 eV below the prepared one in r²SCAN+rVV10, in which the Al atom has moved 5.5 Å and has 3 F and 3 O as neighbours. With 3 acac, 1 of the surface's own F has gone to a new site, and that state's energy includes this, on which the methods can differ much. By a learned potential, the surface with 3 acac on its Al atom and 3 F fewer is metastable by about 0.5 eV. Its own record lists a doubt.", "r²SCAN+rVV10": -0.06, "HSE06-D3(BJ)": -0.07, "rev-vdW-DF2": 0.03, "RPBE": 1.15, "ωB97M-V": -0.21}], "agreement": {"margin": 0.03, "all methods but RPBE": {"on_each_member's_sign": {"agree": 2, "disagree": 0, "too_close_to_tell": 1}, "on_each_pair's_order": {"agree": 3, "disagree": 0}}, "all methods": {"on_each_member's_sign": {"agree": 1, "disagree": 2}, "on_each_pair's_order": {"agree": 3, "disagree": 0}}, "HSE06-D3(BJ) against r²SCAN+rVV10": {"on_each_member's_sign": {"agree": 3, "disagree": 0}, "on_each_pair's_order": {"agree": 3, "disagree": 0}, "mean_difference": -0.0667, "mean_absolute_difference_as_percent_of_the_mean_size": 8.1, "mean_absolute_difference_in_changes_between_members_as_percent_of_their_mean_size": 6.7}, "rev-vdW-DF2 against r²SCAN+rVV10": {"on_each_member's_sign": {"agree": 2, "disagree": 0, "too_close_to_tell": 1}, "on_each_pair's_order": {"agree": 3, "disagree": 0}, "mean_difference": 0.0967, "mean_absolute_difference_as_percent_of_the_mean_size": 11.8, "mean_absolute_difference_in_changes_between_members_as_percent_of_their_mean_size": 1.2}, "ωB97M-V against r²SCAN+rVV10": {"on_each_member's_sign": {"agree": 3, "disagree": 0}, "on_each_pair's_order": {"agree": 3, "disagree": 0}, "mean_difference": -0.0767, "mean_absolute_difference_as_percent_of_the_mean_size": 9.3, "mean_absolute_difference_in_changes_between_members_as_percent_of_their_mean_size": 8.5}, "RPBE against r²SCAN+rVV10": {"on_each_member's_sign": {"agree": 1, "disagree": 2}, "on_each_pair's_order": {"agree": 3, "disagree": 0}, "mean_difference": 0.857, "mean_absolute_difference_as_percent_of_the_mean_size": 104.5, "mean_absolute_difference_in_changes_between_members_as_percent_of_their_mean_size": 50.6}}}, {"quantity": "the energy of the whole removal from this site by that reagent, in eV", "methods_and_checks": ["A model of a step in thermal atomic layer etching. Materials and reagents are varied systematically, so this pair needn't be a known or workable etch. Each value is the energy of its equation's right side less the left, so a large positive one is a very unfavourable step. What isn't in square brackets is a gas. Each gas is the one written molecule, though some would condense or form dimers, as those of Al and Ga do strongly. Plane-wave PAW DFT, with no zero-point terms. Learned potentials proposed the structures, r²SCAN+rVV10 converged them, and any other method is a single point on those. RPBE has no dispersion term, so can put a state that dispersion binds, as it does a large adsorbed molecule, far too high. This sort missed our check against the temperatures at which chlorosilanes and TiCl₄ begin to etch fluoride powders, which tests only an order. Over 17 cases, the energy of an atom's whole removal from one flat face in r²SCAN+rVV10 put 28 of 38 like pairs (74%) in the measured order, where the mark was 75% and chance gives 50%. Those cases rest on seven slabs, and no other ligand or sort of surface was tested. With two or more ligands on the atom, one search alone can miss a far lower form. "], "members": [{"member": "1", "note": "[surface] + Sn(acac)₂ → [vacancy] + AlF₂(acac) + SnF(acac). It starts from a rebuilt surface, 0.97 eV below the prepared one in r²SCAN+rVV10, in which the Al atom has moved 5.5 Å and has 3 F and 3 O as neighbours. Its own record lists a doubt.", "r²SCAN+rVV10": 3.03, "HSE06-D3(BJ)": 2.87, "rev-vdW-DF2": 2.59, "RPBE": 1.41, "ωB97M-V": 2.94}, {"member": "2", "note": "[surface] + 2 Sn(acac)₂ → [vacancy] + AlF(acac)₂ + 2 SnF(acac). It starts from a rebuilt surface, 0.97 eV below the prepared one in r²SCAN+rVV10, in which the Al atom has moved 5.5 Å and has 3 F and 3 O as neighbours. Its own record lists a doubt.", "r²SCAN+rVV10": 2.89, "HSE06-D3(BJ)": 2.73, "rev-vdW-DF2": 2.5, "RPBE": 1.21, "ωB97M-V": 2.83}, {"member": "3", "note": "[surface] + 3 Sn(acac)₂ → [vacancy] + Al(acac)₃ + 3 SnF(acac). It starts from a rebuilt surface, 0.97 eV below the prepared one in r²SCAN+rVV10, in which the Al atom has moved 5.5 Å and has 3 F and 3 O as neighbours. Its own record lists a doubt.", "r²SCAN+rVV10": 2.56, "HSE06-D3(BJ)": 2.43, "rev-vdW-DF2": 2.2, "RPBE": 0.95, "ωB97M-V": 2.52}], "agreement": {"margin": 0.03, "all methods but RPBE": {"on_each_member's_sign": {"agree": 3, "disagree": 0}, "on_each_pair's_order": {"agree": 3, "disagree": 0}}, "all methods": {"on_each_member's_sign": {"agree": 3, "disagree": 0}, "on_each_pair's_order": {"agree": 3, "disagree": 0}}, "HSE06-D3(BJ) against r²SCAN+rVV10": {"on_each_member's_sign": {"agree": 3, "disagree": 0}, "on_each_pair's_order": {"agree": 3, "disagree": 0}, "mean_difference": -0.15, "mean_absolute_difference_as_percent_of_the_mean_size": 5.3, "mean_absolute_difference_in_changes_between_members_as_percent_of_their_mean_size": 6.4}, "rev-vdW-DF2 against r²SCAN+rVV10": {"on_each_member's_sign": {"agree": 3, "disagree": 0}, "on_each_pair's_order": {"agree": 3, "disagree": 0}, "mean_difference": -0.397, "mean_absolute_difference_as_percent_of_the_mean_size": 14.0, "mean_absolute_difference_in_changes_between_members_as_percent_of_their_mean_size": 17.0}, "ωB97M-V against r²SCAN+rVV10": {"on_each_member's_sign": {"agree": 3, "disagree": 0}, "on_each_pair's_order": {"agree": 3, "disagree": 0}, "mean_difference": -0.0633, "mean_absolute_difference_as_percent_of_the_mean_size": 2.2, "mean_absolute_difference_in_changes_between_members_as_percent_of_their_mean_size": 10.6}, "RPBE against r²SCAN+rVV10": {"on_each_member's_sign": {"agree": 3, "disagree": 0}, "on_each_pair's_order": {"agree": 3, "disagree": 0}, "mean_difference": -1.64, "mean_absolute_difference_as_percent_of_the_mean_size": 57.9, "mean_absolute_difference_in_changes_between_members_as_percent_of_their_mean_size": 14.9}}}]}